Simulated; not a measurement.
{"formula": "VPd14Al", "space_group": "P4/mmm", "property": "Bader charges", "method": {"name": "r²SCAN, with Bader's analysis of the density", "program": "our DFT code", "known_error": "In our tests on over 100 crystals, our DFT code's and VASP's mean charges of an element differed by 0.01 e in the median, and by about 0.3 e at most, in perchlorates, where our DFT code's match a calculation with all the electrons."}, "notes": ["Sites are numbered by element in the order of the structure's list, and are given only where an element's atoms differ by 0.05 e or more.", "A Bader charge is not an oxidation state: in a salt it's usually smaller, and in an alloy it also counts how the atoms share the space.", "Our own script averages the atoms' charges, and gives any maximum of the density on a bond between two like atoms of a non-metal or metalloid to those atoms.", "Electrons between the atoms, as in an electride, count as an atom's unless the density has a maximum there.", "The remaining notes are on the crystal's structure and ground state.", "r²SCAN can give a metal moments that are too large, or that the real one lacks, and can choose the wrong order."], "values": {"mean_charges_e": {"V": 1.31, "Pd": -0.23, "Al": 1.87}, "charges_of_unlike_sites_e": {"Pd1": -0.03, "Pd2": -0.05, "Pd3": -0.05, "Pd4": -0.4, "Pd5": -0.28}, "mean_basin_volumes_Å3": {"V": 9.9, "Pd": 15.6, "Al": 6.6}}, "structure": {"cell": {"a": 5.5, "c": 7.777}, "sites": [["V", "1a", 0, 0, 0], ["Pd", "1b", 0, 0, 0.5], ["Pd", "1d", 0.5, 0.5, 0.5], ["Pd", "2e", 0, 0.5, 0.5], ["Pd", "2f", 0, 0.5, 0], ["Pd", "8r", 0.2495, 0.2495, 0.2416], ["Al", "1c", 0.5, 0.5, 0]], "relaxed_in": "r²SCAN", "starting_structure": "a calculated one from the Alexandria database"}, "ground_state": {"method": "r²SCAN", "program": "our DFT code", "energy_above_hull_meV_per_atom": 27, "magnetic_order": "ferromagnetic"}, "run_times": {"this_property": ["Our DFT code, r²SCAN single point with Bader charges (16 atoms, 1,152 k-points, spin-polarised): 3.5 min on 16 vCPUs (Intel Xeon)."]}}